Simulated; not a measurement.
{"formula": "C4H8CrO5", "space_group": "C2/c", "property": "altermagnetism and spin splitting", "method": {"name": "r²SCAN+U+rVV10 (U = 1 eV on Cr)", "program": "dft", "known_error": "Its classing of a given order agreed with a second analysis for all 137 antiferromagnets in our tests, so it is as sure as the calculated order and structure."}, "notes": ["The remaining notes are on the crystal's structure and ground state.", "In our tests on oxides, the gap in r²SCAN with a U missed measured ones by 0.5 eV on average, and was about as often too wide as too narrow.", "r²SCAN+U+rVV10 can choose the wrong magnetic order, or give one to a crystal that really has none."], "structure": {"cell": {"a": 12.997, "b": 8.464, "c": 13.682, "beta": 116.8}, "sites": [["Cr", "8f", 0.0477, 0.0814, 0.4564], ["H", "8f", 0.061, 0.4916, 0.4177], ["H", "8f", 0.0953, 0.3936, 0.8259], ["H", "8f", 0.1195, 0.157, 0.3005], ["H", "8f", 0.1416, 0.3926, 0.2068], ["H", "8f", 0.1799, 0.4281, 0.6625], ["H", "8f", 0.1914, 0.2856, 0.3854], ["H", "8f", 0.1988, 0.4203, 0.9622], ["H", "8f", 0.2413, 0.3935, 0.1504], ["C", "8f", 0.0681, 0.2579, 0.9435], ["C", "8f", 0.1065, 0.4054, 0.9095], ["C", "8f", 0.1878, 0.0214, 0.688], ["C", "8f", 0.2113, 0.4577, 0.2021], ["O", "8f", 0.0096, 0.2717, 0.9962], ["O", "8f", 0.098, 0.1263, 0.9195], ["O", "8f", 0.1042, 0.0627, 0.1819], ["O", "8f", 0.1276, 0.212, 0.3667], ["O", "8f", 0.1876, 0.0899, 0.6054]], "relaxed_in": "r²SCAN+U+rVV10 (U = 1 eV on Cr)", "starting_structure": "a measured one from the Crystallography Open Database"}, "values": {"is_altermagnet": false, "largest_spin_moment_within_a_sphere_μB": 2.86, "best_other_order_less_best_altermagnet_meV_per_magnetic_atom": -255}, "ground_state": {"method": "r²SCAN+U+rVV10", "program": "dft", "energy_above_hull_meV_per_atom": 135, "magnetic_order": "antiferromagnetic"}, "notes_on_the_results": {"notes": ["In the calculated order, spins are opposed in all of the Cr–Cr pairs at 2.49 Å. The real crystal's pattern can be another.", "It isn't an altermagnet, since an inversion takes one spin's atoms to the other's, which makes the two spins' bands the same at every k-point. Of the orders that were searched, the best altermagnet lies 255 meV per Cr higher. That compares the best order of each sort on the structure and k-points of the search's rougher runs, and so leaves out what each gains by relaxing."]}}